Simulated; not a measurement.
{"formula": "Er5Au2Bi", "space_group": "I4/mcm", "property": "surface energy and work function", "of": {"face": "(1 1 0)", "terminations": ["half a plane of Er, with Er2Bi2 at 1.09 Å beneath it as cut", "half a plane of Er, with Au at 0.18 Å beneath it as cut"]}, "method": {"name": "r²SCAN on a slab", "program": "our DFT code", "known_error": "In our r²SCAN tests, work functions were 0.2 eV too low on average and up to 0.7 (37 faces of 16 crystals), and five elements' mean surface energies within 21% of measurement; compounds' are untested."}, "notes": ["The surface stress is rough: in our test on one face of a metal, it went from 0.8 to 1.9 N/m with the mesh and the thickness.", "The cut leaves half of one plane on each side, and a face that ends in a whole plane can have very different values.", "The cut breaks 13.6 Er–Er (3.50 to 3.78 Å), 12.3 Er–Au (2.96 to 3.11 Å) and 8.2 Er–Bi (3.36 Å) bonds per nm², for the two new faces together.", "The slab's two sides differ, so its energy and stress are their means, and any pair of numbers is in the order of the terminations.", "The slab is bare and stoichiometric. A learned potential (PET-OMat) chose its cut and starting positions, from which r²SCAN relaxed it, with its middle held. A reconstruction may have been missed, and no other thickness was tried.", "The values leave out spin–orbit coupling.", "The remaining notes are on the crystal's structure and ground state.", "Er is calculated as trivalent, with its 4f electrons held in the core, so their moment and levels are left out. Its PAW file is pslibrary's, regenerated with an added f projector that was set by agreement with VASP.", "The ground state's values with spin–orbit coupling are our DFT code's without it, plus the changes that VASP finds in r²SCAN, since our DFT code can't add it with our PAW files that hold 4f electrons in the core."], "values": {"mean_surface_energy_J_per_m2": 1.21, "work_function_eV": [3.24, 3.48], "mean_tensile_surface_stress_averaged_over_directions_N_per_m": 0.9, "outer_atoms_move_out_from_slab_middle_A": [{"Er": -0.42}, {"Er": -0.25}]}, "structure": {"cell": {"a": 8.022, "c": 12.921}, "sites": [["Er", "4c", 0, 0, 0], ["Er", "16l", 0.154, 0.654, 0.1395], ["Au", "8h", 0.3615, 0.8615, 0], ["Bi", "4a", 0, 0, 0.25]], "relaxed_in": "r²SCAN", "starting_structure": "a calculated one from the Materials Project", "slab": {"atoms": 64, "thickness_A": 11.3, "surface_cell": {"a": 11.35, "b": 12.92, "gamma": 90.0}}}, "ground_state": {"method": "r²SCAN", "program": "our DFT code", "energy_above_hull_meV_per_atom": 12, "magnetic_order_without_4f_moments": "none"}, "notes_on_the_results": {"notes": ["Another cut of this face gives 1.18 J/m², as the mean of its two sides."]}, "run_times": {"this_property": ["The learned potential PET-OMat, first guess at the structure, which DFT may not use (16 atoms): 9 s on 4 vCPUs (AMD EPYC).", "The learned potential PET-OMat, screening and relaxations of candidate slabs, 3 runs (at most 112 atoms): from 59 s (1 face) to 2.8 min (13 faces) on 16 vCPUs (AMD EPYC), summing to 4.8 min.", "Our DFT code, r²SCAN relaxation in a fixed cell, 7 runs (cell with vacuum): from 49 s (32 atoms, 25 k-points, 5 steps) to 8.2 min (64 atoms, 15 k-points, 6 steps) on 16 vCPUs (Intel Xeon), summing to 22 min.", "Our DFT code, r²SCAN single point, 13 runs: from 47 s (16 atoms, 539 k-points) to 19 min (64 atoms, 28 k-points, cell with vacuum) on 16 vCPUs (Intel Xeon), summing to 59 min.", "Together these used 23 vCPU-hours.", "These runs were for 7 cuts of its faces together."]}}